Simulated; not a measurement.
{"formula": "Cs2NiAuBr6", "space_group": "I4/mmm", "property": "magnetic ground state among collinear orders", "method": {"name": "r²SCAN+U+rVV10 (U = 2.4 eV on Ni)", "program": "dft", "known_error": "On oxides and halides with a U in our tests, it told rightly whether a magnet has a net moment or is an antiferromagnet in 158 of 184, missed measured ordered moments by 0.3 μB on average, and gave an order to 10 of 11 that really have none. Its competing phases and elements may have used any of our builds. Put on one zero, their energies agreed within 0.13 meV per atom in nine of ten, but about one magnetic run in fifty ended in another state."}, "notes": ["The moments are spins alone, and a site's is that within a sphere whose radius is about 0.4 of its atom's shortest bond.", "A label such as Br2 counts that element's sites, in the structure's order.", "The values with spin–orbit coupling rest on a further run, with no atom moved and the spins started along c. All the others leave it out.", "In our tests on five chlorides and bromides, the gap in r²SCAN with a U was up to 1.5 eV too narrow."], "caution": "Some of these results are doubtful; see the notes after them.", "values": {"magnetic_order": "antiferromagnetic", "kind_of_order_is_decided_in_this_method": true, "net_moment_μB_per_formula_unit": 0.0, "site_moments_μB": {"Ni": [1.5, -1.5], "Au": [0.26, -0.26], "Br2": [0.05, -0.05]}, "with_spin_orbit": {"sizes_of_spin_moments_μB": {"Ni": 1.49, "Au": 0.27}}, "without_it_on_the_same_k_points": {"sizes_of_spin_moments_μB": {"Ni": 1.5, "Au": 0.26}}, "list_of_orders": [{"order": "the ground state's order (spins opposed in none of the Ni–Ni pairs at 7.41 Å and all at 7.65 Å)", "energy_meV_per_magnetic_atom": -6.4}, {"order": "spins opposed in none of the Ni–Ni pairs at 7.41 Å and half at 7.65 Å", "energy_meV_per_magnetic_atom": -3.2}, {"order": "parallel spins on Ni with Au opposed", "energy_meV_per_magnetic_atom": 0}, {"order": "spins opposed in all of the Ni–Ni pairs at 7.41 Å and half at 7.65 Å", "energy_meV_per_magnetic_atom": 168}]}, "structure": {"cell": {"a": 7.408, "c": 11.156}, "sites": [["Cs", "4d", 0, 0.5, 0.25], ["Ni", "2a", 0, 0, 0], ["Au", "2b", 0, 0, 0.5], ["Br", "4e", 0, 0, 0.2152], ["Br", "8h", 0.2547, 0.2547, 0]], "relaxed_in": "r²SCAN+U+rVV10 (U = 2.4 eV on Ni)", "starting_structure": "a calculated one from the Open Quantum Materials Database"}, "ground_state": {"method": "r²SCAN+U+rVV10", "program": "dft", "energy_above_hull_meV_per_atom": 78}, "notes_on_the_results": {"notes": ["By their coarse meshes of k-points, the list's energies can be several meV off.", "Spins are parallel out to 7.41 Å, and opposed in all of the Ni–Ni pairs at 7.65 Å and in none at 10.48 Å. The spins form alternating (001) layers, 5.6 Å apart. The pairs that Br bridges at over 140° are Au–Br–Ni at 5.24 Å (180°), all opposed; and Au–Br–Ni at 5.58 Å (180°), all parallel.", "This is the lowest state found from six collinear starts. The list's distances and energies, per Ni, are from rougher runs with fewer k-points, on the structure relaxed from parallel spins. With the full k-points, and relaxed only where that promised a gain, this state lies 6.5 meV per Ni below the state whose large Ni spins are parallel. Relaxing this order promised next to no gain, so its structure is the one to which the parallel start relaxed. The list leaves out further states, from +201 up. In the list, the state at +168 is a metal.", "The electrons with a U may settle in several states, and this is the lowest that a search found in this cell."]}}